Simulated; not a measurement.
{"formula": "CoIn2Se4", "space_group": "I-42m", "property": "orbital make-up of the electronic states", "method": {"name": "r²SCAN+rVV10, with Löwdin's projections of the states", "program": "our DFT code", "known_error": "In our tests on 61 crystals, our DFT code and VASP agreed within 0.05 eV on a centre and 1 point on a share nine times in ten, but another choice of orbitals often changes a share by 10 to 60% of itself, and typically moves a centre by 0.1 eV, or by 0.3 for an early metal's d and 0.7 for a metal's p."}, "notes": ["Our DFT code projects the states on free atoms' orbitals, made orthogonal by Löwdin's method, and our own script averages over energy, so counts and shares are approximate.", "A shell's centre is the mean energy of the middle 80% of its filled states, over all its element's atoms, and its marks are the means around their 10% and 90% points. Its count includes its share of the bonds, so a formally empty shell has one too.", "Energies are from the valence-band top, and states are counted down to −12 eV, or −17 for In 5s, In 5p and Se 4p. A shell may have gaps between its marks, so its centre is a mean and needn't be a level. Weight in a distant band can pull a mark far out, and the centre too.", "The shares of the highest filled and the lowest empty state are means over any states that are degenerate with them. Those within 0.3 eV can differ, since a flatter band nearby can outweigh that state.", "The rest of the states lies in shells that aren't named, such as most elements' outer s, or in no orbital, as between the atoms. Most metals' empty p shells aren't projected on, so their neighbours' counts and shares take in part of that weight.", "These states are calculated without spin–orbit coupling, which would split In 5p and Se 4p.", "The remaining notes are on the crystal's structure and ground state.", "Without a U, the gap in r²SCAN+rVV10 of a compound with moments on an open d shell can be several times too narrow.", "r²SCAN+rVV10 can choose the wrong magnetic order, or give one to a crystal that really has none."], "structure": {"cell": {"a": 5.773, "c": 11.208}, "sites": [["Co", "2a", 0, 0, 0], ["In", "4d", 0, 0.5, 0.25], ["Se", "8i", 0.2429, 0.2429, 0.3937]], "relaxed_in": "r²SCAN+rVV10", "starting_structure": "a calculated one from the Open Quantum Materials Database"}, "values": {"filled_shells": {"Co 3d": {"electrons_per_atom": 7.4, "centre_eV": -2.21, "lower_mark_eV": -3.9, "upper_mark_eV": -0.4}, "In 5s": {"electrons_per_atom": 1.0, "centre_eV": -5.94, "lower_mark_eV": -12.4, "upper_mark_eV": -3.2}, "In 5p": {"electrons_per_atom": 1.6, "centre_eV": null, "lower_mark_eV": null, "upper_mark_eV": -1.3}, "Se 4p": {"electrons_per_atom": 4.6, "centre_eV": -2.39, "lower_mark_eV": -4.9, "upper_mark_eV": -0.6}}, "shares_within_0.3_eV_of_the_valence_band_top_percent": {"Se 4p": 50, "Co 3d": 43, "In 5p": 3, "In 5s": 1, "the rest": 3}, "shares_within_0.3_eV_of_the_conduction_band_bottom_percent": {"Co 3d": 63, "Se 4p": 16, "In 5s": 8, "In 5p": 5, "the rest": 7}, "shares_of_the_highest_filled_state_percent": {"Se 4p": 56, "Co 3d": 40, "In 5p": 2, "the rest": 2}, "shares_of_the_lowest_empty_state_percent": {"In 5s": 42, "Se 4p": 31, "Co 3d": 3, "the rest": 24}}, "ground_state": {"method": "r²SCAN+rVV10", "program": "our DFT code", "energy_above_hull_meV_per_atom": 0, "magnetic_order": "antiferromagnetic"}, "notes_on_the_results": {"notes": ["Part of In 5p lies far down, among the s bands, which pull its lower mark down to −12.6 eV, and can pull its centre too, which comes out at −5.14 eV, so neither is given as a value."]}, "run_times": {"this_property": ["Our DFT code, r²SCAN+rVV10 single point with density of states (14 atoms, 5×5×5 k-mesh, 11×11×11 k-mesh for the density of states, spin-polarised): 4.5 min on 16 vCPUs (AMD EPYC)."]}}